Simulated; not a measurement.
{"formula": "GdPtSi", "space_group": "I4_1md", "property": "relaxed structure and formation energy", "method": {"name": "r²SCAN", "program": "dft", "known_error": "On alloys and other crystals with few anions or none in our tests, it missed measured formation enthalpies by 0.05 eV per atom and volumes by 1.5% on average. Its competing phases and elements may have used one too. Put on one zero, their energies agreed within 0.13 meV per atom in nine of ten, but about one magnetic run in fifty ended in another state."}, "notes": ["A learned potential took the relaxation's first steps, and DFT finished it. No distortion of lower symmetry was looked for, except any that an order of spins or orbitals brings, so the crystal may be unstable against one.", "The values with spin–orbit coupling rest on a further run, with no atom moved and the spins started along c. All the others leave it out.", "The hull is built from a list of measured and predicted phases of these elements, in the same method. Most of those were relaxed by a learned potential and then loosely by DFT, which in a few left the potential's cell as it was.", "In our tests the cohesive energies of 22 transition metals missed by 0.4 eV per atom on average, and a compound carries its elements' errors in proportion.", "The states at the Fermi level are averaged over about 0.1 eV.", "The formation energy is relative to ferromagnetic hcp Gd, fcc Pt and diamond Si.", "r²SCAN can choose the wrong magnetic order in a metal."], "caution": "Some of these results are doubtful; see the notes after them.", "structure": {"cell": {"a": 4.134, "c": 14.327}, "sites": [["Gd", "4a", 0, 0, 0], ["Pt", "4a", 0, 0, 0.4139], ["Si", "4a", 0, 0, 0.581]], "relaxed_in": "r²SCAN", "before_relaxation": {"source": "a calculated one from the Materials Project", "space_group": "I4_1md", "cell": {"a": 4.13, "c": 14.357}, "sites": [["Gd", "4a", 0, 0, 0], ["Pt", "4a", 0, 0, 0.414], ["Si", "4a", 0, 0, 0.5808]]}}, "values": {"formation_energy_eV_per_atom": -1.227, "energy_above_hull_meV_per_atom": 0, "cohesive_energy_eV_per_atom": 6.02, "band_gap_eV": 0.0, "states_at_fermi_level_per_eV_per_atom": 0.52, "unenhanced_sommerfeld_coefficient_mJ_per_K2_per_mol_of_atoms": 1.23, "density_g_per_cm3": 10.32, "volume_Å3_per_atom": 20.4, "magnetic_order": "antiferromagnetic", "kind_of_order_is_decided_in_this_method": false, "net_moment_μB_per_formula_unit": 0.0, "formation_energy_with_spin_orbit_eV_per_atom": -1.225, "band_gap_with_spin_orbit_eV": 0.0, "states_at_fermi_level_with_spin_orbit_per_eV_per_atom": 0.53, "dimensions_of_bonding": 3, "is_polar": true, "nearest_neighbours_Å": {"Pt–Si": 2.38, "Gd–Pt": 3.13}, "neighbours": {"Gd": "6 Pt (2 at 3.13 and 4 at 3.17 Å) and 6 Si (4 at 3.14 and 2 at 3.18 Å)", "Pt": "3 Si (2 at 2.38 and 1 at 2.39 Å) and 6 Gd (2 at 3.13 and 4 at 3.17 Å)", "Si": "3 Pt (2 at 2.38 and 1 at 2.39 Å) and 6 Gd (4 at 3.14 and 2 at 3.18 Å)"}, "lowest_mixture_of_other_formulas": [{"formula": "Gd3Pt2Si4", "space_group": "C2/m", "share_of_atoms": 0.5, "formation_energy_eV_per_atom": -1.102, "structure_is_by_analogy": true}, {"formula": "Gd2Pt3Si2", "space_group": "Pbam", "share_of_atoms": 0.389, "formation_energy_eV_per_atom": -1.233, "structure_is_by_analogy": true}, {"formula": "GdPt", "space_group": "Pnma", "share_of_atoms": 0.111, "formation_energy_eV_per_atom": -1.279, "structure_is_from": "the Materials Project"}], "energy_above_that_mixture_meV_per_atom": -54}, "notes_on_the_results": {"notes": ["Another structure of this formula, one built by analogy with a form of DyPtSi, in space group Imm2, lies 5 meV per atom above the crystal, which counts as a tie, and its volume is about 6% smaller.", "The relaxed crystal is itself among the listed phases, one from the Materials Project, and the Materials Project or the COD lists a sample in its space group.", "The magnetic order is undecided, since the lowest states are too close to rank with confidence."]}, "run_times": {"relaxation_and_ground_state": ["r²SCAN single point, 5 runs (spin-polarised): from 9 s (6 atoms, 72 k-points) to 35 s (12 atoms, 144 k-points, light settings) on 4 vCPUs, summing to 1.7 min.", "r²SCAN single point, 7 runs (spin-polarised): from 18 s (12 atoms, 144 k-points, light settings) to 70 s (24 atoms, 200 k-points) on 16 vCPUs (AMD EPYC), summing to 4.2 min.", "r²SCAN relaxation, 2 runs (400 k-points, spin-polarised, 4 steps): 8 s (6 atoms) and 53 s (12 atoms) on 16 vCPUs (AMD EPYC).", "r²SCAN single point with band energies (24 atoms, 200 k-points, bands at 152 k-points, spin-polarised): 3.9 min on 16 vCPUs (AMD EPYC).", "r²SCAN single point with density of states (24 atoms, 45 k-points, 360-point k-mesh for the density of states, spin-polarised): 95 s on 16 vCPUs (AMD EPYC).", "r²SCAN+SOC single point with density of states (24 atoms, 45 k-points, 360-point k-mesh for the density of states): 32 min on 16 vCPUs (AMD EPYC).", "Together these used 11 vCPU-hours."]}}